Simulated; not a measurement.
{"formula": "La2TiAu3Al4", "space_group": "P-4m2", "property": "orbital make-up of the electronic states", "method": {"name": "r²SCAN, with Löwdin's projections of the states", "program": "our DFT code", "known_error": "In our tests on 61 crystals, our DFT code and VASP agreed within 0.05 eV on a centre and 1 point on a share nine times in ten, but another choice of orbitals often changes a share by 10 to 60% of itself, and typically moves a centre by 0.1 eV, or by 0.3 for an early metal's d and 0.7 for a metal's p."}, "notes": ["Our DFT code projects the states on free atoms' orbitals, made orthogonal by Löwdin's method, and our own script averages over energy, so counts and shares are approximate.", "A shell's centre is the mean energy of the middle 80% of its filled states, over all its element's atoms, and its marks are the means around their 10% and 90% points. Its count includes its share of the bonds, so a formally empty shell has one too.", "Energies are from the Fermi level, and states are counted down to −12 eV, or −17 for La 5d, Ti 3d and Al 3p. A shell may have gaps between its marks, so its centre is a mean and needn't be a level. Weight in a distant band can pull a mark far out, and the centre too.", "Densities of states are of both spins, and are converged to about 5%, except beside narrow peaks and in dips. Those at the Fermi level are averaged over about 0.1 eV, so beside a steep edge they take in its tail.", "The rest of the states lies in shells that aren't named, such as most elements' outer s, or in no orbital, as between the atoms. Most metals' empty p shells aren't projected on, so their neighbours' counts and shares take in part of that weight.", "The d shell of La is wide enough to take in part of the neighbours' states, so its weight in the filled states and at the Fermi level can be too high.", "The f shell of La is empty in the free atom, so its count is mixed in from other states, and its weight in the filled states and at the Fermi level depends much on the projection.", "These states are calculated without spin–orbit coupling, which would split Au 5d."], "caution": "The crystal's structure or ground state is in some doubt; see the notes after the results.", "values": {"filled_shells": {"La 5d": {"electrons_per_atom": 2.2, "centre_eV": -2.1, "lower_mark_eV": -6.2, "upper_mark_eV": -0.3}, "La 4f": {"electrons_per_atom": 0.2, "centre_eV": -1.56, "lower_mark_eV": -5.4, "upper_mark_eV": -0.2}, "Ti 3d": {"electrons_per_atom": 2.8, "centre_eV": -0.98, "lower_mark_eV": -4.0, "upper_mark_eV": -0.2}, "Au 5d": {"electrons_per_atom": 9.5, "centre_eV": -5.35, "lower_mark_eV": -6.3, "upper_mark_eV": -4.2}, "Al 3p": {"electrons_per_atom": 2.4, "centre_eV": -2.59, "lower_mark_eV": -6.6, "upper_mark_eV": -0.4}}, "states_at_the_fermi_level_per_eV_per_atom": 0.69, "mean_states_per_eV_per_atom_in_ranges_from_the_fermi_level": {"−1.5 to 0 eV": 0.73, "−0.3 to 0 eV": 0.63, "0 to 0.3 eV": 0.47, "0 to 1.5 eV": 0.55}, "shares_at_the_fermi_level_percent": {"Al 3p": 29, "Ti 3d": 29, "La 5d": 24, "Au 5d": 5, "La 4f": 3, "the rest": 10}, "states_at_the_fermi_level_per_eV_per_atom_of_its_element": {"La 5d": 0.82, "La 4f": 0.1, "Ti 3d": 1.96, "Au 5d": 0.12, "Al 3p": 0.5}}, "structure": {"cell": {"a": 4.352, "c": 11.104}, "sites": [["La", "2g", 0, 0.5, 0.2504], ["Ti", "1a", 0, 0, 0], ["Au", "1b", 0.5, 0.5, 0], ["Au", "2g", 0, 0.5, 0.6276], ["Al", "1c", 0.5, 0.5, 0.5], ["Al", "1d", 0, 0, 0.5], ["Al", "2g", 0, 0.5, 0.8596]], "relaxed_in": "r²SCAN", "starting_structure": "a calculated one from the Alexandria database"}, "ground_state": {"method": "r²SCAN", "program": "our DFT code", "energy_above_hull_meV_per_atom": 58, "magnetic_order": "antiferromagnetic"}, "notes_on_the_results": {"notes": ["Within 1.5 eV of the Fermi level the density of states, per eV and atom and averaged over about 0.1 eV, is highest (0.94) at −0.75 eV. It stays above half of that from −1.43 to +0.13 eV. Within 1.5 eV of the Fermi level it is lowest (0.33) at +0.25 eV.", "The remaining notes are on the crystal's structure and ground state.", "DFT often gives a metal weak moments that the real one lacks, so this one's may not be real."]}, "run_times": {"this_property": ["Our DFT code, r²SCAN single point with density of states (20 atoms, 6×6×6 k-mesh, 11×11×11 k-mesh for the density of states, spin-polarised): 5.3 min on 16 vCPUs (AMD EPYC)."]}}